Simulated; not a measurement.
{"formula": "K2CuIn3Se6", "space_group": "C2/c", "property": "the gap and the moments in a hybrid functional", "method": {"name": "a hybrid functional, starting from the crystal as relaxed in r²SCAN+rVV10", "program": "dft", "settings": {"hybrid": "r2SCAN0"}, "run_in": "r²SCAN0", "as_run": ["The DFT code calculated the crystal as relaxed in r²SCAN+rVV10, with no atom moved, in r²SCAN0, which has 25% exact exchange at every range, with the rest of exchange and correlation from r²SCAN."], "in_general": "Bands and any moments are made self-consistent in the hybrid from the ground state's magnetic order, with atoms held and without spin–orbit coupling. The less a crystal screens, the more exact exchange it needs. In our tests against 125 nonmagnetic solids' measured gaps, HSE06 was mostly nearer where PBE0 gave under 5 eV, which averaged 0.5 too wide. PBE0 was nearer above. Beyond 6.5 eV both fell short. The DFT code gives the levels and the moments, and our own scripts find the band edges among them."}, "notes": ["The DFT code calculated the crystal as relaxed in r²SCAN+rVV10, with no atom moved, in r²SCAN0, which has 25% exact exchange at every range, with the rest of exchange and correlation from r²SCAN."], "values": {"band_gap_by_r²SCAN0_in_eV": 2.75}, "structure": {"cell": {"a": 11.464, "b": 11.473, "c": 21.231, "beta": 97.87}, "sites": [["K", "8f", 0.0696, 0.1747, 0.0838], ["K", "8f", 0.1538, 0.451, 0.4162], ["Cu", "8f", 0.25, 0.1869, 0.75], ["In", "4e", 0, 0.0613, 0.25], ["In", "4e", 0, 0.5647, 0.25], ["In", "8f", 0.0346, 0.1869, 0.8859], ["In", "8f", 0.2154, 0.437, 0.6138], ["Se", "8f", 0.061, 0.3217, 0.5381], ["Se", "8f", 0.1037, 0.4218, 0.1794], ["Se", "8f", 0.1247, 0.0595, 0.68], ["Se", "8f", 0.1395, 0.2042, 0.3206], ["Se", "8f", 0.1602, 0.3145, 0.82], ["Se", "8f", 0.1686, 0.0521, 0.962]], "relaxed_in": "r²SCAN+rVV10", "starting_structure": "a measured one from the Crystallography Open Database"}, "notes_on_the_results": {"notes": ["Band gap (r²SCAN0): 2.75 eV, direct, at Γ. r²SCAN+rVV10's own gap is 1.11 eV, and direct."]}, "run_times": {"this_calculation": ["r²SCAN0 single point (48 atoms, 4 k-points): 48 s on 32 vCPUs (Intel Xeon)."]}}